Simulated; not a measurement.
{"formula": "RbNaCd2Cl6", "space_group": "C2/c", "property": "Bader charges", "method": {"name": "r²SCAN+rVV10, with Bader's analysis of the density", "program": "our DFT code", "known_error": "In our tests on over 100 crystals, our DFT code's and VASP's mean charges of an element differed by 0.01 e in the median, and by about 0.3 e at most, in perchlorates, where our DFT code's match a calculation with all the electrons."}, "notes": ["Sites are numbered by element in the order of the structure's list, and are given only where an element's atoms differ by 0.05 e or more.", "A Bader charge is not an oxidation state: in a salt it's usually smaller, and in an alloy it also counts how the atoms share the space.", "Our own script averages the atoms' charges, and gives any maximum of the density on a bond between two like atoms of a non-metal or metalloid to those atoms.", "The remaining notes are on the crystal's structure and ground state.", "The gap of a halide in r²SCAN+rVV10 is typically 25 to 35% too narrow, by our tests."], "structure": {"cell": {"a": 12.993, "b": 13.282, "c": 7.123, "beta": 95.61}, "sites": [["Rb", "4e", 0, 0.0907, 0.25], ["Na", "4e", 0, 0.7226, 0.25], ["Cd", "8f", 0.1862, 0.4101, 0.2875], ["Cl", "8f", 0.1123, 0.2766, 0.0877], ["Cl", "8f", 0.1252, 0.1106, 0.6599], ["Cl", "8f", 0.1342, 0.4263, 0.6191]], "relaxed_in": "r²SCAN+rVV10", "starting_structure": "a calculated one from the Alexandria database"}, "values": {"mean_charges_e": {"Rb": 0.86, "Na": 0.89, "Cd": 1.18, "Cl": -0.69}, "charges_of_unlike_sites_e": {"Cl1": -0.69, "Cl2": -0.72, "Cl3": -0.65}, "mean_basin_volumes_Å3": {"Rb": 27.8, "Na": 9.4, "Cd": 20.3, "Cl": 36.3}}, "ground_state": {"method": "r²SCAN+rVV10", "program": "our DFT code", "energy_above_hull_meV_per_atom": 111, "magnetic_order": "none"}, "notes_on_the_results": {"notes": ["The basins leave out 3% of the cell, where the density is under 0.001 electrons per bohr³."]}, "run_times": {"this_property": ["Our DFT code, r²SCAN+rVV10 single point with Bader charges (20 atoms, 64 k-points): 24 s on 16 vCPUs (Intel Xeon)."]}}